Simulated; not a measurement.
{"formula": "TaNb2O6", "space_group": "P4_2/mnm", "property": "electric field gradients and quadrupole couplings", "method": {"name": "r²SCAN", "program": "dft", "known_error": "In our tests on 74 crystals, 83 quadrupole couplings of various elements lay typically 10% from the measured ones, and within 25% four times in five, though small ones can be far off."}, "notes": ["The gradients are for atoms at rest. Vzz is the tensor's principal value of largest size. A coupling is the size of eQVzz/h, for the isotope's tabulated quadrupole moment Q (Stone, IAEA, INDC(NDS)-0833, 2021). A site's number counts its element's sites in the structure's order.", "Spin–orbit coupling is left out, which can move the gradients at and beside Ta. In our tests it moved some heavy elements' by next to nothing, and Bi's in Bi₂Se₃ by over half."], "caution": "Some of these results are doubtful; see the notes after them.", "structure": {"cell": {"a": 4.923, "c": 8.823}, "sites": [["Ta", "2a", 0, 0, 0], ["Nb", "4e", 0, 0, 0.3492], ["O", "4f", 0.2798, 0.2798, 0], ["O", "8j", 0.2983, 0.2983, 0.3363]], "relaxed_in": "r²SCAN", "starting_structure": "a calculated one from the Alexandria database"}, "values": {"sites": {"Ta": {"Vzz_1e21_V_per_m2": -22.0, "asymmetry": 0.61, "isotope": "181Ta", "quadrupole_coupling_size_MHz": 1683, "highest_NQR_line_MHz": 347}, "Nb": {"Vzz_1e21_V_per_m2": 9.27, "asymmetry": 0.35, "Vzz_axis": "at right angles to c (towards a neighbouring O)", "isotope": "93Nb", "quadrupole_coupling_size_MHz": 71.7, "highest_NQR_line_MHz": 11.8}, "O1": {"Vzz_1e21_V_per_m2": 0.61, "asymmetry": 0.66, "isotope": "17O", "quadrupole_coupling_size_MHz": 0.38, "highest_NQR_line_MHz": 0.106}, "O2": {"Vzz_1e21_V_per_m2": 2.64, "asymmetry": 0.59, "isotope": "17O", "quadrupole_coupling_size_MHz": 1.64, "highest_NQR_line_MHz": 0.463}}}, "ground_state": {"method": "r²SCAN", "program": "dft", "energy_above_hull_meV_per_atom": 37, "magnetic_order": "none"}, "notes_on_the_results": {"notes": ["By Löwdin's projections, Nb's d orbitals hold 3.35 electrons, and dxy + dx²−y² − (dxz + dyz)/2 − dz² is +0.53, with z along the axis of Vzz. These counts move charge from anions to cations, so they compare only between sites with like neighbours, and to about 0.03 electron. A positive imbalance makes Vzz more positive, but uneven p orbitals, which aren't counted, often outweigh it.", "At Ta, O1 and O2, a coarser mesh of k-points may change the gradient by up to a quarter, or by 0.04 × 10²¹ V/m² where it is small."]}, "run_times": {"this_property": ["r²SCAN single point with electric field gradients (18 atoms, 810 k-points): 8 s on 16 vCPUs (AMD EPYC).", "r²SCAN single point with electric field gradients (18 atoms, 392 k-points): 17 s on 4 vCPUs (Intel Xeon).", "r²SCAN single point (18 atoms, 392 k-points): 12 s on 4 vCPUs (AMD EPYC).", "Together these used 4.1 vCPU-minutes."]}}